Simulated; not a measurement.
{"formula": "BeCdSn2As4", "space_group": "I-42m", "property": "refractive index and optical absorption", "method": {"name": "r²SCAN+rVV10 by independent particles, moved to HSE06's gap, without excitons, local fields, phonons or spin–orbit coupling", "program": "dft", "known_error": "In our tests on 54 crystals with direct gaps over 1.2 eV, it missed the refractive index measured below the gap by 3% on average, while Abbe numbers were about a quarter too high, and absorption near the edge was often only half the measured."}, "notes": ["The remaining notes are on the crystal's structure and ground state.", "The ground state's two gaps alone don't show whether spin–orbit coupling has inverted the bands.", "With spin–orbit coupling a gap in r²SCAN+rVV10 is usually too narrow, unless the bands are inverted, so it needn't be nearer the real one than the gap without."], "caution": "Some of these results are doubtful; see the notes after them.", "values": {"refractive_index_at_long_wavelengths": 3.54, "electronic_permittivity": 12.6, "refractive_index_at_589_nm": 4.25, "refractive_index_at_589_nm_by_polarisation": {"across c": 4.15, "along c": 4.46}, "birefringence_at_long_wavelengths": 0.039, "birefringence_at_589_nm": 0.312, "abbe_number": null, "onset_of_direct_absorption_at_1_per_μm_eV": 0.75, "onset_above_band_gap_eV": 0.08, "onset_of_direct_absorption_at_10_per_μm_eV": 1.84, "direct_absorption_at_589_nm_per_μm": 20, "efficiency_of_an_ideal_solar_cell_0.5_μm_thick_by_direct_absorption_percent": 20.5}, "structure": {"cell": {"a": 5.879, "c": 11.437}, "sites": [["Be", "2a", 0, 0, 0], ["Cd", "2b", 0, 0, 0.5], ["Sn", "4d", 0, 0.5, 0.25], ["As", "8i", 0.2242, 0.2242, 0.1114]], "relaxed_in": "r²SCAN+rVV10", "starting_structure": "a calculated one from the Alexandria database"}, "ground_state": {"method": "r²SCAN+rVV10", "program": "dft", "energy_above_hull_meV_per_atom": 10, "magnetic_order": "none"}, "notes_on_the_results": {"notes": ["Every transition is moved up by 0.35 eV, which makes the least direct gap 0.67 eV, as in HSE06. That is also its band gap.", "The transition across r²SCAN+rVV10's least direct gap, at Γ, is allowed: its Kane energy 2|p|²/m is 6.0 eV, as a mean over polarisations (9.0 across c and 0.00 along c). That is summed over the 2 transitions within about 0.03 eV of the lowest. Another strong transition lies only 0.15 eV higher, and isn't counted.", "Some polarisation reaches 1 per μm at 0.71 eV, and at 0.87 eV all of them do, a spread of 0.16 eV. By axis, it is first reached at 0.71 eV across c and 0.87 eV along c.", "Up to 8 eV, the mean ε₂, smoothed, has a peak of 19 at 4.2 eV.", "Light of 589 nm lies above the direct gap, so the index there is the real part of a complex one, which we haven't tested and which can change fast with the wavelength. The mean index doesn't rise from 656 nm to 486, where it is 4.03 and 3.62, so it has no Abbe number.", "Sunlight (AM1.5G) offers 61.1 mA/cm² above the band gap of 0.67 eV, of which a film 500 nm thick on a mirror, with no reflection at its front, absorbs 56.7. With only the radiative loss of a perfect absorber with that gap, a film's efficiency would be 20.5%. That is as uncertain as the absorption near the edge.", "The shift exceeds the gap that it corrects, so the strength of the absorption near the edge is uncertain.", "Spin–orbit coupling, which is left out, narrows the least direct gap by 0.12 eV, and may move the onsets by as much.", "The onsets share the error of HSE06's gap. In our tests on 27 semiconductors to which it gave under 1 eV, HSE06 missed the measured gap by 0.2 eV on average.", "The remaining notes are on the crystal's structure and ground state.", "In r²SCAN+rVV10, a gap as narrow as this crystal's is often half the real one, or less."]}, "run_times": {"this_property": ["HSE06 single point with band energies (8 atoms, 75 k-points, bands at 1 k-point): 34 s on 16 vCPUs (AMD EPYC).", "r²SCAN+rVV10 single point with independent-particle optics, 2 runs (8 atoms, 200 k-points): 19 s (1 k-point for the optics, 11 empty bands) and 2.4 min (37 empty bands) on 4 vCPUs (AMD EPYC).", "Together these used 20 vCPU-minutes."]}}